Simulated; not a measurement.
{"formula": "HfCuZn11", "space_group": "C2/m", "property": "Bader charges", "method": {"name": "r²SCAN, with Bader's analysis of the density", "program": "our DFT code", "known_error": "In our tests on over 100 crystals, our DFT code's and VASP's mean charges of an element differed by 0.01 e in the median, and by about 0.3 e at most, in perchlorates, where our DFT code's match a calculation with all the electrons."}, "notes": ["Sites are numbered by element in the order of the structure's list, and are given only where an element's atoms differ by 0.05 e or more.", "A Bader charge is not an oxidation state: in a salt it's usually smaller, and in an alloy it also counts how the atoms share the space.", "Our own script averages the atoms' charges, and gives any maximum of the density on a bond between two like atoms of a non-metal or metalloid to those atoms.", "Electrons between the atoms, as in an electride, count as an atom's unless the density has a maximum there.", "The values leave out spin–orbit coupling."], "structure": {"cell": {"a": 5.024, "b": 12.143, "c": 6.555, "beta": 112.38}, "sites": [["Hf", "2a", 0, 0, 0], ["Cu", "2d", 0, 0.5, 0.5], ["Zn", "2c", 0, 0, 0.5], ["Zn", "4e", 0.25, 0.25, 0], ["Zn", "8j", 0.1033, 0.3948, 0.2138], ["Zn", "8j", 0.1848, 0.1731, 0.3535]], "relaxed_in": "r²SCAN", "starting_structure": "a calculated one from the Alexandria database"}, "values": {"mean_charges_e": {"Hf": 1.49, "Cu": -0.33, "Zn": -0.11}, "charges_of_unlike_sites_e": {"Zn1": -0.07, "Zn2": -0.14, "Zn3": -0.16, "Zn4": -0.05}, "mean_basin_volumes_Å3": {"Hf": 16.3, "Cu": 13.0, "Zn": 14.1}}, "ground_state": {"method": "r²SCAN", "program": "our DFT code", "energy_above_hull_meV_per_atom": 3, "magnetic_order": "none"}, "run_times": {"this_property": ["Our DFT code, r²SCAN single point with Bader charges (13 atoms, 480 k-points): 24 s on 16 vCPUs (AMD EPYC)."]}}